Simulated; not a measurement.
{"material": "amorphous Sn₃₉Zn₃₁Ge₃₀ oxide", "family": "amorphous oxide semiconductors", "design": {"base": "Zn", "second": "Sn", "second_percent": 39, "third": "Ge", "third_percent": 30, "fourth": null, "fourth_percent": 0}, "nominal_atomic_percent": {"Ge": 11.15, "O": 62.83, "Sn": 14.5, "Zn": 11.52}, "method": "The learned potential PET-MAD-S 1.6 cooled 6 melts of about 99 atoms (starting temperature 3500 to 3800 K) at 76 to 84 K/ps, with its pressure corrected to DFT's, to 45% of their starting temperature, and then to 300 K in a few ps. r²SCAN+rVV10 then relaxed each glass's atoms and volume at 0 K. Springs kept the hot anions from pairing. So fast a quench leaves more disorder than a real glass has, and the composition may really crystallise or unmix. VASP then calculated the cells in r²SCAN+rVV10 at one k-point, without spin. A cell counts as relaxed if no force is over 0.15 eV/Å. A learned potential proposes how the ions follow a strain or a field, and directions in which it slides are pinned. That can leave one cell's modulus a fifth too high. The moduli are Voigt's averages, an upper bound. Neighbours are counted within 1.32 times the cation's usual distance to its three nearest anions, and their means are over the cations. The mean bond length averages each kind of bond's median. The formation energy is from the elements' crystals and molecules, whose runs had their own cutoff and k-meshes, with no correction. The electrons' responses are plain r²SCAN's. ε∞ is from our DFT code, by perturbation theory on a 3×3×3 mesh, with the cells as VASP had relaxed them. The ions' part of κ is VASP's, with Born charges from a finite field at one k-point. The spectrum is VASP's, of independent electrons on a 3×3×3 mesh, with the empty bands raised by HSE06's shift. Tauc's line is fitted where α is 30,000 to 200,000 per cm, and no gap is given where it ends well below the cells' lowest transitions. The index is at 633 nm, from our DFT code's ε∞, with that spectrum's dispersion.", "check_against_measurements": {"summary": "Against measurements on dense films and bulk glasses of oxides and oxynitrides, this method's mean error, and its root-mean-square error in a change, were: density 1% low and 5% (45 cases); Young's modulus 18% low and 21% (29 cases); index 1% high and 3% (34 cases); dielectric constant κ 3% low and 37% (76 cases); Tauc gap 13% low and 23% (31 cases, and 1 with no value). Over amorphous materials of all sorts, they were 1% high and 2% for 50 bond lengths, and 1% high and 13% for 53 coordination numbers. No formation energy or thermal conductivity was compared. Those cases had ε∞ from VASP's finite field at one k-point, so the index and κ with our DFT code's ε∞ haven't been compared with measurements.", "properties": {"density": {"bar": "met", "least_change_taken_as_resolved": "12%"}, "Young's modulus": {"bar": "missed, with an error in a change of 21% (23% among films), against a bar of 11% and 64% for predicting no change", "least_change_taken_as_resolved": "26%"}, "refractive index": {"bar": "missed, with an error in a change of 4.1% among films, against a bar of 3.5% and 19% for predicting no change", "least_change_taken_as_resolved": "7%"}, "dielectric constant κ": {"bar": "missed, with an error in a change of 37% (45% among films), against a bar of 15% and 90% for predicting no change", "least_change_taken_as_resolved": "57%"}, "mean bond length": {"bar": "missed, with an error in a change of 2.7% among films, against a bar of 2% and 22% for predicting no change", "least_change_taken_as_resolved": "4%"}, "mean coordination number": {"bar": "missed, with an error in a change of 13% (15% among films), against a bar of 10% and 69% for predicting no change", "least_change_taken_as_resolved": "17%"}}}, "density_g_per_cm3": {"mean": 5.679, "standard_error": 0.063, "cells": 6}, "youngs_modulus_gpa": {"mean": 98.089, "standard_error": 4.125, "cells": 6}, "refractive_index": {"mean": 2.008, "standard_error": 0.01, "cells": 4}, "static_dielectric_constant": {"mean": 12.95, "standard_error": 0.434, "cells": 4}, "mean_coordination": {"mean": 5.009, "standard_error": 0.042, "cells": 6}, "mean_bond_length_angstrom": {"mean": 1.977, "standard_error": 0.002, "cells": 6}, "formation_energy_ev_per_atom": {"mean": -1.698, "standard_error": 0.003, "cells": 6}, "reuss_lower_bound_on_youngs_modulus_gpa": 87.697, "neighbours": {"Ge": {"O": {"number": 4.439, "median_distance_angstrom": 1.788}}, "O": {"Ge": {"number": 0.788, "median_distance_angstrom": 1.788}, "Sn": {"number": 1.344, "median_distance_angstrom": 2.065}, "Zn": {"number": 0.831, "median_distance_angstrom": 2.014}}, "Sn": {"O": {"number": 5.814, "median_distance_angstrom": 2.065}}, "Zn": {"O": {"number": 4.544, "median_distance_angstrom": 2.014}}}, "notes_on_the_results": {"remarks": ["HSE06's highest filled and lowest empty levels at Γ, which may be a defect's, lie 2.86, 2.62, 2.55, 2.54 eV apart in the cells. It puts the six levels on each side of the gap 1.21 eV further apart, on average, than r²SCAN does.", "No Tauc gap is given, since the fitted line ends below the cells' lowest transitions.", "The cells' own indices are 2.015, 1.978, 2.011, 2.025, and those cells' mean density is 5.663 g/cm³."]}, "run_times": ["r²SCAN response to a field in our DFT code, 4 runs (97 to 102 atoms): 27 to 30 s each on one H100."]}